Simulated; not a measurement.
{"title": "CH₃* + H* → CH₄(g), at two top atoms that face each other across a trough (Ge–CH₃ and Ge–H) on otherwise H-covered Ge(110)", "sort": "recombinative desorption", "process": "epitaxy on Ge from the vapour, or its doping, pretreatment or contamination", "equation": "CH₃* + H* → CH₄(g)", "surface": "H-covered Ge(110): unreconstructed. Each dangling bond bears H, except at the reacting site. The site is two top atoms that face each other across a trough (Ge and Ge), of which the first bears CH₃ and the second H. In the equation, * marks a group on the surface.", "series": [{"series": "recombinative desorption, as the reaction changes (crystal: Ge; face: (110); cover of the other sites: H; site: two top atoms that face each other across a trough)", "what_changes": "the reaction", "here": "CH₃* + H* → CH₄(g), at two top atoms that face each other across a trough (Ge–CH₃ and Ge–H)"}, {"series": "recombinative desorption, as the crystal changes (reaction: CH₃* + H* → CH₄(g); face: (110); cover of the other sites: H; site: two top atoms that face each other across a trough)", "what_changes": "the crystal", "here": "Ge, at two top atoms that face each other across a trough (Ge–CH₃ and Ge–H)"}, {"series": "recombinative desorption, as the site changes (reaction: CH₃* + H* → CH₄(g); crystal: Ge; face: (110); cover of the other sites: H)", "what_changes": "the site", "here": "at two top atoms that face each other across a trough (Ge–CH₃ and Ge–H)"}, {"series": "recombinative desorption, as the site's atoms change (reaction: CH₃* + H* → CH₄(g); crystal: Ge; face: (110); cover of the other sites: H; site: two top atoms that face each other across a trough)", "what_changes": "the site's atoms", "here": "at two top atoms that face each other across a trough (Ge–CH₃ and Ge–H)"}], "method": {"slab": "The slab has 5 atomic layers, and was built at the bulk's r²SCAN+rVV10 lattice constants. Its lowest layer is held, as is the underside's ending of H. The top's reconstruction and cover were chosen, and weren't tested against others. For this record DFT relaxed all but the 24 held atoms of the slab's 87 (Ge₆₀CH₂₆), in a periodic cell of 12.00 by 11.31 Å at 90° (1.36 nm²) that is 27.5 Å high.", "dft": "Plane-wave PAW DFT in our DFT code, with a cutoff of 510 eV (around which the plane waves fade out), a 2×2 mesh of k-points shifted from Γ by 0.5 and 0.5 of a step, Gaussian smearing of 0.02 eV and a dipole correction. Each gas is one molecule in a box, at the same cutoff. Structures were converged on r²SCAN+rVV10's own forces, to 0.03 eV/Å unless a doubt says otherwise, by our optimiser, in which a learned potential only chooses the next point. Each energy is then a single point with a search for lower electronic states, magnetic ones included. The values in HSE06-D3(BJ), rev-vdW-DF2 and RPBE are such single points on r²SCAN+rVV10's structures, and not those methods' own minima or saddles. RPBE has no dispersion term, so can put a state that dispersion binds, as it does a large adsorbed molecule, far too high.", "search": "Paths were searched with the potential PET-MAD (PET-MAD-S 1.6, learned from r²SCAN without spin), with D3(BJ) added. From 1 choice of reacting atoms it relaxed 96 poses with the bonds half made, tried to climb from 2 of them to saddles, and drove the bonds from 10 other starts, and found 10 paths, repeats included. 2 of the lowest paths were then tried in DFT. The record gives one that runs downhill from the gas if there is one, and otherwise the lowest, preferring those without side reactions. Each saddle has a negative curvature in DFT, and was followed down on both sides. A lower path, or another reaction altogether, may exist.", "clusters": "A value “on a cluster” is the slab's in HSE06-D3(BJ), plus the named method's less HSE06-D3(BJ)'s on CH20Ge8, which is cut from each structure around the reacting atoms, with H on its 12 cut bonds. A gas is its own cluster. Those runs are our DFT code's, all-electron and scalar-relativistic, with the functionals in x2c-TZVPPall with added diffuse functions, and with no counterpoise correction. Whatever the cluster leaves out, such as most of a molecule's binding by dispersion, stays the hybrid's. As a test of the cut, the change from r²SCAN+rVV10 to HSE06-D3(BJ) in the barrier differs by 0.01 eV between cluster and slab, or 0% of that value.", "zero_point_terms": "They are harmonic, from the vibrations of 17 atoms at and around the reacting bonds, with all the others held. Each is for r²SCAN+rVV10's own states, and needn't suit a method whose value is between others."}, "known_errors": ["This sort of step missed our check against measurements. Against 6 measured barriers to the desorption of H₂ from Si, Ge and diamond, and of HCl and HBr from Ge, with zero-point terms added and the lowest of our mechanisms for each, r²SCAN+rVV10 was off by 0.33 eV on average (15% of their mean size), and too high in 4. On the same structures the error was 0.34 eV (15%) in HSE06-D3(BJ), 0.43 eV (19%) in rev-vdW-DF2, 0.49 eV (21%) in RPBE. Of 8 differences over 0.3 eV between those cases, r²SCAN+rVV10 had the right sign in 8, and was off by 0.63 eV (39%) on average. Most of the references rest on desorption peaks with an assumed prefactor, and are uncertain by about 15%. The largest misses, on diamond, are each for one mechanism. ", "In 94 random steps of this kind, a second search with two to four times the tries found a path more than 0.1 eV lower, or one with no barrier, in 6, where barriers averaged 1.0 eV. Six slower ones hadn't ended, and neither search can find a mechanism that wasn't among its routes.", "On our structures, mostly of non-metals, VASP's single points repeated 133 of r²SCAN+rVV10's barriers to 0.008 eV on average (1% of their mean size), and 159 reaction energies to 0.012 eV (1%). A finer k-mesh moved such values by under 0.01 eV on average (under 1%), and by 0.17 eV at most.", "Energies are electronic ones, extrapolated to no smearing, with no zero-point, thermal or entropy terms and no spin–orbit coupling. They hold for this slab and coverage, and the slab's size wasn't varied for this case."], "doubts": ["Some of these results are doubtful; see the notes after them."], "reacting_bonds": {"site_and_mechanism": "the two groups join and leave", "bonds_to_form": ["C84–H83"], "bonds_to_break": ["Ge8–C84", "Ge10–H83"]}, "outcome": "One saddle was found on the path.", "values": [{"quantity": "barrier", "definition": "The energy of the saddle less that of the path's start.", "eV": {"r²SCAN+rVV10": 2.13, "HSE06-D3(BJ)": 2.29, "rev-vdW-DF2": 1.88, "RPBE": 2.04, "ωB97M-V on a cluster": 2.81}, "agreement": "The slab's 3 methods with dispersion span 0.41 eV, or 19% of r²SCAN+rVV10's value.", "zero_point_term_to_add_eV": {"r²SCAN+rVV10": -0.06}}, {"quantity": "reverse barrier", "definition": "The energy of the saddle less that of the path's end.", "eV": {"r²SCAN+rVV10": 0.95, "HSE06-D3(BJ)": 1.04, "rev-vdW-DF2": 0.9, "RPBE": 1.32, "ωB97M-V on a cluster": null}, "agreement": "The slab's 3 methods with dispersion span 0.14 eV, or 15% of r²SCAN+rVV10's value.", "zero_point_term_to_add_eV": {"r²SCAN+rVV10": -0.09}}, {"quantity": "reaction energy", "definition": "The energy of the products apart less that of the surface before the step. It's negative where the step releases energy. The surface after is the lowest of 3 relaxed forms.", "eV": {"r²SCAN+rVV10": 1.25, "HSE06-D3(BJ)": 1.34, "rev-vdW-DF2": 1.04, "RPBE": 0.64, "ωB97M-V on a cluster": null}, "agreement": "The slab's 3 methods with dispersion agree on the sign, and span 0.30 eV, or 24% of r²SCAN+rVV10's value. RPBE, without dispersion, has the same sign as r²SCAN+rVV10.", "zero_point_term_to_add_eV": {"r²SCAN+rVV10": 0.02}}, {"quantity": "reaction energy before anything leaves", "definition": "The energy of the path's end less that of the surface before the step.", "eV": {"r²SCAN+rVV10": 1.15, "HSE06-D3(BJ)": 1.21, "rev-vdW-DF2": 0.95, "RPBE": 0.68, "ωB97M-V on a cluster": null}, "agreement": "The slab's 3 methods with dispersion agree on the sign, and span 0.26 eV, or 23% of r²SCAN+rVV10's value. RPBE, without dispersion, has the same sign as r²SCAN+rVV10.", "zero_point_term_to_add_eV": {"r²SCAN+rVV10": 0.03}}, {"quantity": "desorption energy of what leaves", "definition": "The energy of the products apart less that of the path's end. It includes the surface's relaxation afterwards, and no barrier to it was searched for.", "eV": {"r²SCAN+rVV10": 0.1, "HSE06-D3(BJ)": 0.13, "rev-vdW-DF2": 0.1, "RPBE": -0.04, "ωB97M-V on a cluster": null}, "agreement": "The slab's 3 methods with dispersion agree on the sign, and span 0.03 eV. RPBE, without dispersion, has the opposite sign to r²SCAN+rVV10.", "zero_point_term_to_add_eV": {"r²SCAN+rVV10": -0.01}}], "rate_constants": {"about": "log₁₀ of rates in s⁻¹ over one saddle at one site, by harmonic transition-state theory. Each takes its method's energies, and r²SCAN+rVV10's quantum vibrations of the atoms that the zero-point terms cover, with those under 50 cm⁻¹ raised to that. The spread is that of the methods with dispersion. It isn't the whole error, since tunnelling, other paths, anharmonic motion and the other atoms' entropy are left out. None is given where a barrier is too low for the theory, or from a molecule that the method binds by under 3kT. They haven't been checked against measurements, and aren't rates of growth or etching.", "tables": [{"of": "From the path's start over the saddle.", "rates": [{"celsius": 300, "log10_per_second": {"r²SCAN+rVV10": -5.2, "HSE06-D3(BJ)": -6.6, "rev-vdW-DF2": -3.0, "RPBE": -4.3, "ωB97M-V on a cluster": -11.2}, "spread_in_decades": 8.2}, {"celsius": 400, "log10_per_second": {"r²SCAN+rVV10": -2.4, "HSE06-D3(BJ)": -3.6, "rev-vdW-DF2": -0.6, "RPBE": -1.7, "ωB97M-V on a cluster": -7.5}, "spread_in_decades": 6.9}, {"celsius": 500, "log10_per_second": {"r²SCAN+rVV10": -0.4, "HSE06-D3(BJ)": -1.4, "rev-vdW-DF2": 1.2, "RPBE": 0.2, "ωB97M-V on a cluster": -4.8}, "spread_in_decades": 6.0}]}]}, "notes": ["ωB97M-V on a cluster gave no energy for the path's end and the surface after the step. A closed shell or a doublet on the cluster can't stand for the slab's spin."], "states": {"about": "All of these are r²SCAN+rVV10's, unless a key names another method. An atom's number is its place in the cell, and a bonded neighbour is any atom within about 1.3 times the sum of the covalent radii, which at a saddle can be a mere contact. Energies count from the surface before the step, with any arriving gas far away. An imaginary wavenumber is from DFT's curvature along a direction that the optimiser's model gave, so its size is a lower limit. Stiff vibrations are the harmonic ones above 1300 cm⁻¹, of the atoms around the reacting bonds alone. Bader's charges are left out where their basins were doubtful, and on a slab with covalent bonds between like atoms, where their signs can mislead. Löwdin's are on another scale, and are too positive by the electrons that their orbitals miss, as their mean shows. Atoms' moments are Hirshfeld's. A slab's gap and edges are those of the whole thin slab at its k-points, surface states and underside included, so they aren't the material's own. Those points omit Γ, so they can overstate even the slab's gap, and serve only to compare states. Where a molecule has no bound empty level, its LUMO is a state of its box. The dipole is the whole cell's, and is positive where its positive end is on top.", "in_order": [{"state": "the surface before the step", "is": "a minimum", "energy_eV": 0.0, "lengths_Å": {"C84–H83": 3.14, "Ge8–C84": 1.98, "Ge10–H83": 1.54}, "bonded_neighbours_Å": {"Ge8": "C84 1.98, Ge5 2.43, Ge4 2.43, Ge20 2.44", "Ge10": "H83 1.54, Ge1 2.43, Ge2 2.43, Ge22 2.44", "H83": "Ge10 1.54", "C84": "H85 1.09, H87 1.09, H86 1.09, Ge8 1.98"}, "loewdin_charges_e": {"Ge8": 0.29, "Ge10": 0.09, "H83": -0.03, "C84": -0.67, "mean of all atoms": 0.03}, "gap_eV": {"r²SCAN+rVV10": 2.12, "HSE06-D3(BJ)": 2.48}, "band_edges_from_the_vacuum_eV": {"r²SCAN+rVV10": {"highest_filled": -4.86, "lowest_empty": -2.74}, "HSE06-D3(BJ)": {"highest_filled": -5.02, "lowest_empty": -2.55}}, "dipole_e_Å": 0.09}, {"state": "the path's start", "is": "a minimum", "energy_eV": -0.03, "lengths_Å": {"C84–H83": 3.23, "Ge8–C84": 1.97, "Ge10–H83": 1.54}, "bonded_neighbours_Å": {"Ge8": "C84 1.97, Ge5 2.43, Ge4 2.43, Ge20 2.45", "Ge10": "H83 1.54, Ge1 2.43, Ge2 2.43, Ge22 2.44", "H83": "Ge10 1.54", "C84": "H87 1.09, H86 1.09, H85 1.09, Ge8 1.97"}, "loewdin_charges_e": {"Ge8": 0.29, "Ge10": 0.09, "H83": -0.04, "C84": -0.67, "mean of all atoms": 0.03}, "gap_eV": {"r²SCAN+rVV10": 2.12, "HSE06-D3(BJ)": 2.48}, "dipole_e_Å": 0.08}, {"state": "the saddle", "is": "a saddle", "energy_eV": 2.1, "lengths_Å": {"C84–H83": 1.36, "Ge8–C84": 2.44, "Ge10–H83": 1.85}, "angles_deg": {"Ge8–C84–H83": 144, "Ge10–H83–C84": 141}, "imaginary_wavenumber_per_cm": 959, "bonded_neighbours_Å": {"Ge8": "Ge4 2.44, Ge5 2.44, Ge20 2.46, C84 2.44", "Ge10": "H83 1.85, Ge1 2.44, Ge2 2.44, Ge22 2.49", "H83": "C84 1.36, Ge10 1.85", "C84": "H87 1.08, H86 1.08, H85 1.08, H83 1.36, Ge8 2.44"}, "loewdin_charges_e": {"Ge8": 0.14, "Ge10": -0.01, "H83": 0.12, "C84": -0.59, "mean of all atoms": 0.03}, "gap_eV": {"r²SCAN+rVV10": 1.33, "HSE06-D3(BJ)": 1.62}, "dipole_e_Å": 0.12}, {"state": "the path's end", "is": "a minimum", "energy_eV": 1.15, "lengths_Å": {"C84–H83": 1.09, "Ge8–C84": 3.89, "Ge10–H83": 4.53}, "bonded_neighbours_Å": {"Ge8": "Ge4 2.43, Ge20 2.43, Ge5 2.44", "Ge10": "Ge2 2.43, Ge22 2.44, Ge1 2.44", "H83": "C84 1.09", "C84": "H85 1.09, H83 1.09, H87 1.09, H86 1.09"}, "loewdin_charges_e": {"Ge8": 0.02, "Ge10": 0.01, "H83": 0.2, "C84": -0.65, "mean of all atoms": 0.03}, "moments_muB": {"cell": 0.0, "Ge10": -0.5, "Ge8": 0.49}, "gap_eV": {"r²SCAN+rVV10": 0.78, "HSE06-D3(BJ)": 1.11}, "dipole_e_Å": -0.04}, {"state": "the surface after the step", "is": "a minimum", "stiff_vibrations_per_cm": [2035, 2037, 2040, 2047], "bonded_neighbours_Å": {"Ge8": "Ge4 2.43, Ge20 2.44, Ge5 2.44", "Ge10": "Ge2 2.43, Ge22 2.44, Ge1 2.44"}, "loewdin_charges_e": {"Ge8": 0.01, "Ge10": 0.01, "mean of all atoms": 0.03}, "moments_muB": {"cell": 0.0, "Ge8": 0.51, "Ge10": -0.51}, "gap_eV": {"r²SCAN+rVV10": 0.81, "HSE06-D3(BJ)": 1.14}, "band_edges_from_the_vacuum_eV": {"r²SCAN+rVV10": {"highest_filled": -4.9, "lowest_empty": -4.08}, "HSE06-D3(BJ)": {"highest_filled": -5.04, "lowest_empty": -3.9}}, "dipole_e_Å": -0.05}, {"state": "the leaving gas", "is": "a molecule of CH₄", "lengths_Å": {"C84–H83": 1.09}, "bonded_neighbours_Å": {"H83": "C84 1.09", "C84": "H87 1.09, H85 1.09, H86 1.09, H83 1.09"}, "loewdin_charges_e": {"H83": 0.21, "C84": -0.65, "mean of all atoms": 0.04}, "homo_lumo_gap_eV": {"r²SCAN+rVV10": 9.74, "HSE06-D3(BJ)": 10.18}}]}, "structures": {"about": "Positions in Å of the reacting groups and the atoms that hold them, with the vacuum along +z. The slab is periodic in its plane, so two bonded atoms may be printed a cell apart. The minima and saddles are r²SCAN+rVV10's.", "the path's start": "Ge1 -0.01 11.32 15.18; Ge2 4.00 11.31 15.19; Ge4 2.00 4.24 15.18; Ge5 5.99 4.24 15.18; Ge8 4.00 5.63 15.24; Ge10 1.99 9.94 15.19; Ge20 4.00 7.07 13.26; Ge22 2.00 8.49 13.23; H83 1.96 9.07 16.46; C84 4.01 6.62 16.94; H85 3.97 5.89 17.76; H86 4.92 7.21 17.03; H87 3.14 7.28 17.00", "the saddle": "Ge1 -0.01 11.33 15.21; Ge2 3.97 11.32 15.20; Ge4 1.99 4.20 15.16; Ge5 6.04 4.24 15.23; Ge8 4.00 5.58 15.20; Ge10 1.97 9.92 15.38; Ge20 3.98 7.05 13.22; Ge22 2.01 8.54 13.31; H83 2.53 8.61 16.55; C84 3.21 7.44 16.57; H85 3.33 7.11 17.60; H86 4.07 7.88 16.09; H87 2.39 7.01 16.01", "the path's end": "Ge1 0.01 11.28 15.21; Ge2 3.98 11.28 15.21; Ge4 2.00 4.27 15.20; Ge5 5.98 4.28 15.21; Ge8 3.98 5.68 15.22; Ge10 2.00 9.87 15.23; Ge20 3.99 7.07 13.22; Ge22 1.99 8.48 13.23; H83 4.39 7.51 18.28; C84 5.04 6.81 18.79; H85 5.26 7.18 19.79; H86 5.97 6.71 18.23; H87 4.55 5.84 18.86"}, "notes_on_the_results": {"doubts": ["A further relaxation, which began with an unpaired electron on each lone dangling bond, lowered the path's end by 0.04 eV and the surface after the step by 0.10 eV in r²SCAN+rVV10, and the values use that form. The way to it wasn't calculated, and any other state with two such bonds may be too high by about as much."]}, "run_times": ["relaxations with the learned potential PET-MAD and D3(BJ) (87 atoms): 39 s on 8 vCPUs (Intel Xeon).", "search for the step's paths with the learned potential PET-MAD and D3(BJ) (87 atoms): 680 s on 16 vCPUs (Intel Xeon).", "r²SCAN+rVV10 relaxation in our DFT code, with the learned potential PET-MAD choosing the steps, 8 runs (82 to 89 atoms): 118 to 617 s each on 16 vCPUs (AMD EPYC, Intel Xeon).", "r²SCAN+rVV10 single point in our DFT code, with a search for lower electronic states, 10 runs (82 to 87 atoms): 141 to 1,232 s each on 16 vCPUs (AMD EPYC, Intel Xeon).", "r²SCAN+rVV10 search for saddles and their ends in our DFT code, with the learned potential PET-MAD choosing the steps (87 atoms): 3,270 s on 16 vCPUs (Intel Xeon).", "r²SCAN+rVV10 relaxation of a molecule in our DFT code, with the learned potential PET-MAD choosing the steps (5 atoms): 21 s on 8 vCPUs (Intel Xeon).", "r²SCAN+rVV10 single point of a molecule in our DFT code, with a search for lower electronic states (5 atoms): 23 s on 8 vCPUs (AMD EPYC 9755).", "rev-vdW-DF2 single point of a molecule in our DFT code, with a search for lower electronic states (5 atoms): 18 s on 8 vCPUs (AMD EPYC 9755).", "RPBE single point of a molecule in our DFT code, with a search for lower electronic states (5 atoms): 7 s on 8 vCPUs (AMD EPYC 9755).", "HSE06-D3(BJ) single point of a molecule in our DFT code, with a search for lower electronic states (5 atoms): 18 s on 8 vCPUs (AMD EPYC 9755).", "rev-vdW-DF2 single point in our DFT code, with a search for lower electronic states (87 atoms): 126 s on 16 vCPUs (Intel Xeon).", "RPBE single point in our DFT code, with a search for lower electronic states (87 atoms): 77 s on 16 vCPUs (AMD EPYC).", "HSE06-D3(BJ) single point in our DFT code, with a search for lower electronic states (87 atoms): 28 s on one H100.", "rev-vdW-DF2 single points on 4 structures in our DFT code, with a search for lower electronic states (87 atoms): 494 s on 16 vCPUs (AMD EPYC).", "RPBE single points on 4 structures in our DFT code, with a search for lower electronic states (87 atoms): 1,479 s on 16 vCPUs (Intel Xeon).", "HSE06-D3(BJ) single points on 4 structures in our DFT code, with a search for lower electronic states (87 atoms): 92 s on one H100.", "r²SCAN+rVV10 force constants by finite differences in our DFT code, 5 runs (82 to 87 atoms): 2,052 to 8,928 s each on 16 vCPUs (AMD EPYC, Intel Xeon, Intel Xeon 6975P-C).", "r²SCAN+rVV10 force constants by finite differences in our DFT code (5 atoms): 101 s on 8 vCPUs (AMD EPYC 9755).", "single points of a molecule or a capped cluster in HSE06-D3(BJ), ωB97M-V, r²SCAN+rVV10, in a triple-zeta basis, in our DFT code, 4 runs (5 to 29 atoms): 11 to 124 s each on 8 vCPUs (AMD EPYC 9755, Intel Xeon)."]}